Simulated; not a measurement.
{"title": "Co-reactant's ligand exchange, on hydroxylated rutile SnO₂(110), with 4.7 terminal OH and 4.7 bridging OH per nm²: first ZnCl₂ binds at O–H and loses Cl as HCl; and in this step H₂O replaces the grafted group's Cl with OH, releasing HCl", "sort": "co-reactant's ligand exchange", "process": "Steps of this sort occur in a co-reactant's half-cycle of atomic layer deposition. These molecules and this surface are one of many combinations that were calculated for comparison, and need not be a working process.", "equation": "O–ZnCl* + H₂O → O–Zn(OH)* + HCl", "notation": "A star marks what is bound to the surface. The atoms before a grafted atom count the surface's hydrogens that its ligands have taken, and it may be bonded to more.", "surface": "hydroxylated rutile SnO₂(110), with 4.7 terminal OH and 4.7 bridging OH per nm², carrying the product of O–H* + ZnCl₂ → O–ZnCl* + HCl. Its Zn atom is bonded to one O and one OH of the face's own", "molecules": ["ZnCl₂, zinc dichloride", "H₂O, water", "HCl, hydrogen chloride"], "series": [{"series": "on several surfaces: first ZnCl₂ binds at X–H and loses Cl as HCl; and in this step H₂O replaces the grafted group's Cl with OH, releasing HCl", "what_changes": "the surface", "here": "hydroxylated rutile SnO₂(110), with 4.7 terminal OH and 4.7 bridging OH per nm²"}, {"series": "on hydroxylated rutile SnO₂(110), with 4.7 terminal OH and 4.7 bridging OH per nm²: first ZnL₂ binds at O–H and loses L as HL; and in this step H₂O replaces the grafted group's L with OH, releasing HL", "what_changes": "the ligand L", "here": "Cl"}], "method": {"slab": "The slab was cut from the bulk crystal, with 4 trilayers, of which the lowest 2 are held. Water was split on it, at places that were sought with the learned potential PET-MAD and ranked in r²SCAN+rVV10. Its back has the same ending, which is held too. The cell has r²SCAN+rVV10's own lattice constants. Binding on this face changes with the number of layers. On the bare slab, split water is bound about 0.1 eV (6%) more weakly than with five or six. For this record DFT relaxed all but the 90 held atoms of the slab's 181 (Sn₄₈ZnH₂₃O₁₀₈Cl), in a periodic cell of 11.71 by 11.71 Å at 70° (1.29 nm²) that is 32.5 Å high.", "dft": "Plane-wave PAW DFT in our DFT code, with a cutoff of 540 eV (around which the plane waves fade out), the Γ point alone, Gaussian smearing of 0.01 eV and a dipole correction. Each gas is one molecule in a box, at the same cutoff. Structures were converged on r²SCAN+rVV10's own forces, to 0.03 eV/Å unless a doubt says otherwise, by our optimiser, in which a learned potential only chooses the next point. Each energy is then a single point with a search for lower electronic states, magnetic ones included. The values in HSE06-D3(BJ), rev-vdW-DF2, RPBE and ωB97M-V are such single points on r²SCAN+rVV10's structures, and not those methods' own minima or saddles. RPBE has no dispersion term, so can put a state that dispersion binds, as it does a large adsorbed molecule, far too high.", "search": "Paths were searched with the potential PET-MAD (PET-MAD-S 1.6, learned from r²SCAN without spin), with D3(BJ) added. From 4 choices of reacting atoms it relaxed 236 poses with the bonds half made, tried to climb from 38 of them to saddles, and drove the bonds from 20 other starts, and found 19 paths, repeats included. The choices were of these sorts: at the grafted Zn, with the molecule's hydrogen going straight to the Cl; at the grafted Zn, with the molecule's proton passed on by an OH bonded to one Sn; at the grafted Zn, with the molecule's proton passed on by an OH bonded to two Sn; at the grafted Zn, with the molecule's proton passed on by an OH bonded to one Sn and one Zn. A second learned potential made 139 further searches for saddles and relaxed 200 poses of the adsorbed gas. The path that is given began as the second potential's proposal. 3 of the lowest paths were then tried in DFT. The record gives one that runs downhill from the gas if there is one, and otherwise the lowest, preferring those without side reactions. A lower path, or another reaction altogether, may exist. Any barrier between the gas and the path's start wasn't searched for in DFT.", "zero_point_terms": "They are harmonic, from the vibrations of 10 atoms at and around the reacting bonds, with all the others held. Each is for r²SCAN+rVV10's own states, and needn't suit a method whose value is between others.", "warnings": "The optimiser's points go through the program's interface for dynamics, which can warn of a trajectory's energy whenever the search jumps to an unrelated structure. A real change of electronic state at a given structure shows against its single point, and is then listed as a doubt."}, "known_errors": ["This sort of step missed our check against measurements. Against 4 measured apparent activation energies, of silanes with silica's OH and of water with Al–CH₃, with zero-point terms added, r²SCAN+rVV10 was off by 0.27 eV on average (31% of their mean size), and too low in 2. On the same structures the error was 0.26 eV (30%) in HSE06-D3(BJ), 0.28 eV (33%) in rev-vdW-DF2, 0.48 eV (56%) in RPBE. Of 5 differences over 0.3 eV between those cases, r²SCAN+rVV10 had the right sign in 3, and was off by 0.45 eV (55%) on average. One reference was measured in supercritical CO₂, and one is our slope through two measured rates. No barrier of a metal precursor, or on a nitride, was checked. As a rough test of energies, one molecule's ligand exchanges in r²SCAN+rVV10 released this share of a whole cycle's measured heat, which includes the film's condensation: 72% for Al₂O₃.", "In 97 random steps of this kind, searched with one potential, a second search with twice the tries found a path more than 0.1 eV lower, or one with no barrier, in 16, where barriers averaged 0.9 eV. Three slower ones hadn't ended, and neither search can find a mechanism that wasn't among its routes.", "On our structures, mostly of non-metals, VASP's single points repeated 133 of r²SCAN+rVV10's barriers to 0.008 eV on average (1% of their mean size), and 159 reaction energies to 0.012 eV (1%). A finer k-mesh moved such values by under 0.01 eV on average (under 1%), and by 0.17 eV at most.", "Energies are electronic ones, extrapolated to no smearing, with no zero-point, thermal or entropy terms and no spin–orbit coupling. They hold for this slab and coverage, and the slab's size wasn't varied for this case."], "doubts": ["Some of these results are doubtful; see the notes after them."], "reacting_bonds": {"site_and_mechanism": "at the grafted Zn, with the molecule's hydrogen going straight to the Cl", "bonds_to_form": ["H183–Cl181", "Zn180–O182"], "bonds_to_break": ["O182–H183"], "bonds_free_to_break_or_stay": ["Zn180–Cl181"]}, "outcome": "No saddle was found. The atoms were dragged into the product's bonding, and fell out of it when they were let go. So as far as it was followed, the step needs only the rise to the products apart. The rest of the way to the gas wasn't calculated.", "values": [{"quantity": "rise with no saddle, with further reactions", "definition": "The energy of the products apart less that of the path's start. r²SCAN+rVV10 found no saddle on the way. The other methods didn't test for one. It isn't that of the equation as written, since other bonds have changed too (in the surface after the step, H166–O182 formed).", "eV": {"r²SCAN+rVV10": 1.96, "HSE06-D3(BJ)": 1.97, "rev-vdW-DF2": 1.75, "RPBE": 1.51, "ωB97M-V": 1.96}, "agreement": "The slab's 4 methods with dispersion span 0.22 eV, or 11% of r²SCAN+rVV10's value.", "zero_point_term_to_add_eV": {"r²SCAN+rVV10": -0.11}}, {"quantity": "adsorption energy", "definition": "The energy of the path's start less that of the reactants apart. It's negative where the gas binds, before it reacts. Only places near the reacting sites were searched.", "eV": {"r²SCAN+rVV10": -1.18, "HSE06-D3(BJ)": -1.11, "rev-vdW-DF2": -0.97, "RPBE": -0.52, "ωB97M-V": -1.11}, "agreement": "The slab's 4 methods with dispersion agree on the sign, and span 0.21 eV, or 18% of r²SCAN+rVV10's value. RPBE, without dispersion, has the same sign as r²SCAN+rVV10.", "zero_point_term_to_add_eV": {"r²SCAN+rVV10": 0.06}}, {"quantity": "reaction energy, with further reactions", "definition": "The energy of the products apart less that of the reactants apart. It's negative where the step releases energy. The surface after was relaxed from this path's end, and may not be in its lowest form. It isn't that of the equation as written, since other bonds have changed too (in the surface after the step, H166–O182 formed).", "eV": {"r²SCAN+rVV10": 0.78, "HSE06-D3(BJ)": 0.86, "rev-vdW-DF2": 0.77, "RPBE": 0.98, "ωB97M-V": 0.85}, "agreement": "The slab's 4 methods with dispersion agree on the sign, and span 0.09 eV, or 12% of r²SCAN+rVV10's value. RPBE, without dispersion, has the same sign as r²SCAN+rVV10.", "zero_point_term_to_add_eV": {"r²SCAN+rVV10": -0.05}}, {"quantity": "reaction energy to the lowest product found", "definition": "The same equation's energy, to the lowest product of a separate search over sites and conformers, which a learned potential proposed and DFT relaxed. No path to that product was calculated. This case's series take this value. Its route or site, before it relaxed: at the grafted Zn, with the molecule's proton passed on by an OH bonded to one Sn. In it O170 is bonded to H183 and Sn140; Zn180 is bonded to O182, O161 and O173; O182 is bonded to H184 and Zn180; H183 is bonded to O170.", "eV": {"r²SCAN+rVV10": 1.05, "HSE06-D3(BJ)": 1.17, "rev-vdW-DF2": 0.98, "RPBE": 1.08, "ωB97M-V": 1.11}, "agreement": "The slab's 4 methods with dispersion agree on the sign, and span 0.19 eV, or 18% of r²SCAN+rVV10's value. RPBE, without dispersion, has the same sign as r²SCAN+rVV10."}], "states": {"about": "All of these are r²SCAN+rVV10's, unless a key names another method. An atom's number is its place in the cell, and a bonded neighbour is any atom within about 1.3 times the sum of the covalent radii, which at a saddle can be a mere contact. Energies count from the surface before the step, with any arriving gas far away. Stiff vibrations are the harmonic ones above 1300 cm⁻¹, of the atoms around the reacting bonds alone. A slab's gap and edges are those of the whole thin slab at its k-points, surface states and underside included, so they aren't the material's own. Where a molecule has no bound empty level, its LUMO is a state of its box. The dipole is the whole cell's, and is positive where its positive end is on top.", "in_order": [{"state": "the surface before the step", "is": "a minimum", "lengths_Å": {"Zn180–Cl181": 2.1}, "stiff_vibrations_per_cm": [3157, 3575], "bonded_neighbours_Å": {"Zn180": "O161 1.91, O173 1.94, Cl181 2.10", "Cl181": "Zn180 2.10"}, "bader_charges_e": {"Zn180": 1.24, "Cl181": -0.6}, "gap_eV": {"r²SCAN+rVV10": 1.88, "HSE06-D3(BJ)": 2.76}, "band_edges_from_the_vacuum_eV": {"r²SCAN+rVV10": {"highest_filled": -7.57, "lowest_empty": -5.7}, "HSE06-D3(BJ)": {"highest_filled": -8.27, "lowest_empty": -5.51}}, "dipole_e_Å": -0.36}, {"state": "the arriving gas", "is": "a molecule of H₂O", "lengths_Å": {"O182–H183": 0.96}, "stiff_vibrations_per_cm": [1642, 3811, 3913], "bonded_neighbours_Å": {"O182": "H183 0.96, H184 0.96", "H183": "O182 0.96"}, "bader_charges_e": {"O182": -1.13, "H183": 0.57}, "homo_lumo_gap_eV": {"r²SCAN+rVV10": 7.22, "HSE06-D3(BJ)": 7.97}}, {"state": "the path's start", "is": "a minimum", "energy_eV": -1.18, "lengths_Å": {"H183–Cl181": 3.48, "Zn180–O182": 2.06, "O182–H183": 0.96, "Zn180–Cl181": 2.14}, "stiff_vibrations_per_cm": [1636, 1952, 3492, 3788, 3819], "bonded_neighbours_Å": {"Zn180": "O161 1.94, O173 2.01, O182 2.06, Cl181 2.14", "Cl181": "Zn180 2.14", "O182": "H183 0.96, H184 1.07, Zn180 2.06", "H183": "O182 0.96"}, "bader_charges_e": {"Zn180": 1.29, "Cl181": -0.66, "O182": -1.25, "H183": 0.6, "sum over the atoms from the gas": 0.02}, "gap_eV": {"r²SCAN+rVV10": 1.7, "HSE06-D3(BJ)": 2.56}, "dipole_e_Å": -0.13}, {"state": "the path's end", "is": "no minimum, but the point to which the atoms were dragged", "energy_eV": 0.76, "lengths_Å": {"H183–Cl181": 1.28, "Zn180–O182": 1.85, "O182–H183": 2.73, "Zn180–Cl181": 4.2}}, {"state": "the surface after the step", "is": "a minimum", "lengths_Å": {"Zn180–O182": 1.91}, "stiff_vibrations_per_cm": [1682, 2610, 2887, 3762], "bonded_neighbours_Å": {"Zn180": "O161 1.89, O182 1.91, O173 1.92", "O182": "H166 1.01, H184 1.03, Zn180 1.91"}, "bader_charges_e": {"Zn180": 1.32, "O182": -1.24}, "gap_eV": {"r²SCAN+rVV10": 2.23, "HSE06-D3(BJ)": 3.33}, "band_edges_from_the_vacuum_eV": {"r²SCAN+rVV10": {"highest_filled": -7.17, "lowest_empty": -4.94}, "HSE06-D3(BJ)": {"highest_filled": -8.04, "lowest_empty": -4.71}}, "dipole_e_Å": 0.18, "other_bonds_since_the_reactants": "H166–O182 formed, and O162–H166 parted"}, {"state": "the leaving gas", "is": "a molecule of HCl", "lengths_Å": {"H183–Cl181": 1.28}, "stiff_vibrations_per_cm": [2971], "bonded_neighbours_Å": {"Cl181": "H183 1.28", "H183": "Cl181 1.28"}, "bader_charges_e": {"Cl181": -0.29, "H183": 0.29}, "homo_lumo_gap_eV": {"r²SCAN+rVV10": 7.77, "HSE06-D3(BJ)": 8.29}}]}, "structures": {"about": "Positions in Å of the reacting groups and the atoms that hold them, with the vacuum along +z. The slab is periodic in its plane, so two bonded atoms may be printed a cell apart. The minima and saddles are r²SCAN+rVV10's.", "the path's start": "O161 4.05 10.93 19.78; H166 1.72 8.93 20.62; O173 5.87 8.49 20.53; Zn180 4.69 9.91 21.30; Cl181 5.60 10.84 23.01; O182 3.11 8.66 21.75; H183 2.99 8.57 22.70; H184 3.17 7.69 21.30", "the surface after the step": "O161 4.01 10.95 19.81; H166 2.10 8.88 21.15; O173 5.97 8.44 20.59; Zn180 4.31 9.38 20.81; O182 2.86 8.59 21.76; H184 2.96 7.62 21.43"}, "notes_on_the_results": {"doubts": ["By the surface after the step, H166–O182 formed, and O162–H166 parted too. The equation doesn't show that, and the energies include it.", "Another proposed path, which might be lower, came to nothing in DFT. It reacted in another way first."]}, "run_times": ["search for the lowest product with the learned potential PET-MAD and D3(BJ), 2 runs (183 to 184 atoms): 623 to 1,003 s each on 16 vCPUs (AMD EPYC).", "first guesses at the step's saddles with the learned potential PET-MAD and D3(BJ), 2 runs (183 to 184 atoms): 537 to 740 s each on 16 vCPUs (AMD EPYC, Intel Xeon).", "relaxations with a learned potential, and not DFT, 3 runs (181 to 184 atoms): 28 to 46 s each on one shared H100.", "checks of the proposed structures with the learned potential PET-MAD and D3(BJ), 3 runs (183 to 184 atoms): 48 to 516 s each on 8 vCPUs (AMD EPYC).", "r²SCAN+rVV10 relaxation in our DFT code, with the learned potential PET-MAD choosing the steps, 15 runs (180 to 184 atoms): 72 to 225 s each on 16 vCPUs (AMD EPYC, Intel Xeon).", "r²SCAN+rVV10 single point in our DFT code, with a search for lower electronic states, 17 runs (180 to 184 atoms): 94 to 213 s each on 16 vCPUs (AMD EPYC, Intel Xeon, Intel Xeon 6975P-C).", "r²SCAN+rVV10 relaxation of a molecule in our DFT code, with the learned potential PET-MAD choosing the steps, 3 runs (2 to 3 atoms): 11 to 29 s each on 8 vCPUs (AMD EPYC).", "r²SCAN+rVV10 single point of a molecule in our DFT code, with a search for lower electronic states, 3 runs (2 to 3 atoms): 10 to 30 s each on 8 vCPUs (AMD EPYC).", "relaxations with the learned potential PET-MAD and D3(BJ), 2 runs (181 to 182 atoms): 141 to 184 s each on 16 vCPUs (AMD EPYC).", "search for the step's paths with the learned potential PET-MAD and D3(BJ) (184 atoms): 9,076 s on 16 vCPUs (Intel Xeon).", "searches for saddles and their ends with a learned potential, and not DFT, 3 runs (184 atoms): 35 to 420 s each on one shared H100.", "turning groups about their bonds, with no energies: 3 s on 4 vCPUs (AMD EPYC).", "r²SCAN+rVV10 search for saddles and their ends in our DFT code, with the learned potential PET-MAD choosing the steps (184 atoms): 12,769 s on 16 vCPUs (Intel Xeon).", "rev-vdW-DF2 single point in our DFT code, with a search for lower electronic states, 2 runs (181 to 182 atoms): 81 to 113 s each on 16 vCPUs (AMD EPYC).", "RPBE single point in our DFT code, with a search for lower electronic states, 2 runs (181 to 182 atoms): 49 to 102 s each on 16 vCPUs (AMD EPYC, AMD EPYC 9755).", "HSE06-D3(BJ) single point in our DFT code, with a search for lower electronic states, 2 runs (181 to 182 atoms): 25 to 26 s each on one H100.", "ωB97M-V single point in our DFT code, with a search for lower electronic states, 2 runs (181 to 182 atoms): 36 to 43 s each on one H100.", "rev-vdW-DF2 single point of a molecule in our DFT code, with a search for lower electronic states, 2 runs (2 to 3 atoms): 11 to 25 s each on 8 vCPUs (AMD EPYC, Intel Xeon).", "RPBE single point of a molecule in our DFT code, with a search for lower electronic states, 2 runs (2 to 3 atoms): 6 to 15 s each on 8 vCPUs (AMD EPYC, Intel Xeon).", "HSE06-D3(BJ) single point of a molecule in our DFT code, with a search for lower electronic states, 2 runs (2 to 3 atoms): 12 to 21 s each on 8 vCPUs (AMD EPYC, Intel Xeon).", "ωB97M-V single point of a molecule in our DFT code, with a search for lower electronic states, 2 runs (2 to 3 atoms): 34 to 53 s each on 8 vCPUs (AMD EPYC, Intel Xeon).", "rev-vdW-DF2 single points on 2 structures in our DFT code, with a search for lower electronic states (184 atoms): 114 s on 16 vCPUs (AMD EPYC).", "RPBE single points on 2 structures in our DFT code, with a search for lower electronic states (184 atoms): 182 s on 16 vCPUs (Intel Xeon 6975P-C).", "HSE06-D3(BJ) single points on 2 structures in our DFT code, with a search for lower electronic states (184 atoms): 47 s on one H100.", "ωB97M-V single points on 2 structures in our DFT code, with a search for lower electronic states (184 atoms): 82 s on one H100.", "r²SCAN+rVV10 force constants by finite differences in our DFT code, 3 runs (181 to 184 atoms): 460 to 754 s each on 16 vCPUs (AMD EPYC).", "r²SCAN+rVV10 force constants by finite differences in our DFT code, 2 runs (2 to 3 atoms): 22 to 35 s each on 8 vCPUs (AMD EPYC)."]}